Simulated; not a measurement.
{"formula": "SrNi6Si4", "space_group": "P-6m2", "property": "Bader charges", "method": {"name": "r²SCAN, with Bader's analysis of the density", "program": "our DFT code", "known_error": "In our tests on over 100 crystals, our DFT code's and VASP's mean charges of an element differed by 0.01 e in the median, and by about 0.3 e at most, in perchlorates, where our DFT code's match a calculation with all the electrons."}, "notes": ["Sites are numbered by element in the order of the structure's list, and are given only where an element's atoms differ by 0.05 e or more.", "A Bader charge is not an oxidation state: in a salt it's usually smaller, and in an alloy it also counts how the atoms share the space.", "Our own script averages the atoms' charges, and gives any maximum of the density on a bond between two like atoms of a non-metal or metalloid to those atoms.", "Electrons between the atoms, as in an electride, count as an atom's unless the density has a maximum there."], "values": {"mean_charges_e": {"Sr": 1.28, "Ni": -0.3, "Si": 0.13}, "charges_of_unlike_sites_e": {"Si1": 0.33, "Si2": 0.06}, "mean_basin_volumes_Å3": {"Sr": 15.2, "Ni": 12.4, "Si": 13.1}}, "structure": {"cell": {"a": 6.618, "c": 3.742}, "sites": [["Sr", "1a", 0, 0, 0], ["Ni", "3j", 0.5347, 0.4653, 0], ["Ni", "3k", 0.2076, 0.7924, 0.5], ["Si", "1c", "1/3", "2/3", 0], ["Si", "3k", 0.7984, 0.2016, 0.5]], "relaxed_in": "r²SCAN", "starting_structure": "a calculated one from the Alexandria database"}, "ground_state": {"method": "r²SCAN", "program": "our DFT code", "energy_above_hull_meV_per_atom": 61, "magnetic_order": "none"}, "run_times": {"this_property": ["Our DFT code, r²SCAN single point with Bader charges (11 atoms, 832 k-points): 39 s on 4 vCPUs (AMD EPYC)."]}}